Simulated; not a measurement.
{"formula": "K6H2I3Br", "space_group": "C2/m", "property": "Bader charges", "method": {"name": "r²SCAN+rVV10, with Bader's analysis of the density", "program": "our DFT code", "known_error": "In our tests on over 100 crystals, our DFT code's and VASP's mean charges of an element differed by 0.01 e in the median, and by about 0.3 e at most, in perchlorates, where our DFT code's match a calculation with all the electrons."}, "notes": ["A Bader charge is not an oxidation state: in a salt it's usually smaller, and in an alloy it also counts how the atoms share the space.", "Our own script averages the atoms' charges, and gives any maximum of the density on a bond between two like atoms of a non-metal or metalloid to those atoms.", "The values leave out spin–orbit coupling.", "The remaining notes are on the crystal's structure and ground state.", "The gap in r²SCAN+rVV10 is typically 20 to 30% too narrow, by our tests."], "structure": {"cell": {"a": 8.002, "b": 13.816, "c": 8.079, "beta": 109.4}, "sites": [["K", "4i", 0.2167, 0, 0.2077], ["K", "8j", 0.2462, 0.3237, 0.2151], ["H", "4g", 0, 0.167, 0], ["I", "2c", 0, 0, 0.5], ["I", "4h", 0, 0.3402, 0.5], ["Br", "2b", 0, 0.5, 0]], "relaxed_in": "r²SCAN+rVV10", "starting_structure": "a calculated one from the Alexandria database"}, "values": {"mean_charges_e": {"K": 0.82, "H": -0.8, "I": -0.82, "Br": -0.84}, "mean_basin_volumes_Å3": {"K": 23.8, "H": 28.1, "I": 58.3, "Br": 47.0}}, "ground_state": {"method": "r²SCAN+rVV10", "program": "our DFT code", "energy_above_hull_meV_per_atom": 48, "magnetic_order": "none"}, "run_times": {"this_property": ["Our DFT code, r²SCAN+rVV10 single point with Bader charges (12 atoms, 96 k-points): 7 s on 16 vCPUs (AMD EPYC)."]}}